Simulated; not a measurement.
{"film": "amorphous InGaZnO₄ of low density (4.75 g/cm³)", "defect": "a proton", "series": "Protons in whole cells of amorphous In–Ga–Zn oxides, from film to film", "method": "Plane-wave PAW DFT in our DFT code, at the one k-point (¼, ¼, ¼) and at the film's own fixed lattice. r²SCAN found the structures, with the middle of a smooth cutoff at 330 eV in the searches and then at 540 eV. HSE06, DD-PBE0 and HISS are single points at those structures, at 510 eV. DD-PBE0 has 1/ε∞ = 0.337 of exact exchange, by the film's calculated ε∞, and HISS is a double range-separated hybrid. An even number of electrons was relaxed without spin, and then tested for a lower magnetic state in r²SCAN, but not in the hybrids. \"HSE06, relaxed\" has each structure converged again in HSE06. The search alone was at the k-point (½, ½, ½). A site is named by the metals about its O in the perfect film. The proton was relaxed from three starts on every O, and from more on the lower ones, with no anneal of the film. The hydride was relaxed in holes throughout the cell, and again about the lowest. A minimum or a hop wasn't kept if its atoms that move over 0.5 Å are 20 or more, and form a chain across the cell, and so join their own images. A glass can relax for good when it's disturbed. So at low or limiting minima the defect was undone and the film relaxed, and any gain of over 0.05 eV was added back there, and at each minimum that is nearer to that film than to the first. That test can miss a gain, so a low site may still owe some of its depth to one. It can also find a gain that a form hadn't taken, which puts that form too high. At −1, H was also searched throughout the cell as a hydroxyl beside two electrons that metals trap, mostly by drawing two metals together as the O between them made way. That search was at (¼, ¼, ¼), and passed over any form whose undoing left the glass itself lower. Each such form has its own correction for images. It had no hops, so how fast it arises is unknown. The table's energies are r²SCAN single points at 540 eV on the search's structures. An O's lowest minimum may also be one that the search for hops came upon, and the low sites were searched hardest. The cell's lowest were relaxed again at 540 eV. A linear fit of ours, of the hybrids' energies to interatomic distances, then picked any further minima of charge +1 that a hybrid might put under the lowest, and up to three of those were converged too. One was passed over if it lay in another relaxed film, or if its own or a neighbour's undoing showed a gain in r²SCAN, or by that fit one of over half its depth in a hybrid. No value is the fit's. A formation energy has the Fermi level at the same method's conduction edge, with the atoms at rest, counts O from ½O₂ and H from ½H₂, and has Kumagai and Oba's correction for a charge's images, as the mean over the cell's converged structures at that charge. The level is the Fermi level at which the lowest forms that were found at the two charges tie, wherever they lie in the cell. It's counted from that edge, so one in the gap is negative. Lengths, charges and harmonic wavenumbers are r²SCAN's. In, Ga and Zn count as bonded to O within 2.65, 2.35 and 2.5 Å, and to H within 2.45, 2.2 and 2.25. A bond to O is broken or made if it passes that by 0.15 Å on both sides.", "film's_making": "The film is modelled by 8 cubic, periodic and stoichiometric cells of 168 atoms, with no surface and no hydrogen of their own. A learned potential cooled each from a melt, at 10 K/ps from 1,900 to 700 K, in a swollen box that it then released, which left it less dense, with wider voids. r²SCAN relaxed the cells to zero pressure, though a cube keeps a shear stress of about 1 GPa, and aged them: it put a vacancy (neutral, and +2) or a proton at each O, or a hydride beside each metal atom, relaxed, undid that and relaxed again, and kept any form that was over 0.04 eV lower with no O–O or metal–metal bond. A wider search can still find lower ones. A sputtered or ALD film isn't made so, and its structure may differ.", "known_errors": "In six cells of different compositions, r²SCAN's search for the proton went on with more starts at every O and about 70% more hops, which lowered the lowest site in one, by 0.06 eV. An anneal by a learned potential, of 32 ps at up to 900 K, then led to a deeper site in two, by 0.12 and 0.18 eV (9 and 15% of the long-range barrier), or in all six, by up to 0.5, if changes that span the cell count. None of those cells was of lowered density. Some of a site's depth in a hybrid may be a gain of the film's that r²SCAN lacks. The remaining tests were of defects at single sites in such films. Forms in five compositions were relaxed again in cells eight times as large, in r²SCAN at the lower cutoff and with no new search. Some bare vacancies then gave their electrons to the band, and fell by 0.4 to 1.5 eV (30% of r²SCAN's gap or more), so the small cell can hold forms that a film wouldn't. They were all three neutral ones whose filled level lay within 0.3 eV of the conduction edge, three of 13 from there to 0.7, and seven of nine at +1 within 0.6, but none of 13 deeper forms. With electrons kept at the defect, 39 levels moved by 0.05 eV (root mean square; 4% of that gap), and 81 formation energies by 0.06, but 20 others, in which more than five atoms move over 0.5 Å, by 0.18 (15%). At the same structures, 16 r²SCAN levels differed in VASP by 0.04 eV, and 40 formation energies by 0.07 (root mean squares; 3 and 5% of the gap). From each method's conduction edge, 29 levels lay on average 0.57 eV higher in r²SCAN than in the RPA with G₀W₀'s edge, and 0.40 higher in HSE06 (19 and 14% of G₀W₀'s gap). DD-PBE0's and HISS's differed from the RPA's by 2 and 5% of it (root mean squares), though their gaps are 17% wider. Those tests were made before the hydroxyl was searched at −1. With about twice the starts its energy stayed within 0.05 eV at 17 of 24 sites, fell at six, by up to 0.3 eV (about 25% of r²SCAN's gap), and rose at one, by 0.4. A site then also starts from the whole cell's other minima, which lowered about one in eight, by a median of 0.3 eV and up to 1.2. Others may be missed by as much. In cells eight times as large, 20 forms with two electrons trapped beside one H were relaxed again too. Five of the nine whose filled level lay over r²SCAN's conduction edge or within 0.3 eV of it gave them to the band, but none of 11 deeper ones. With their electrons kept, their levels moved by 0.05 eV (root mean square; 3% of r²SCAN's gap). With the hydroxyl, 13 r²SCAN levels differed in VASP by 0.02 eV (2% of the gap), and 11 lay on average 0.57 eV over the RPA's, HSE06's 0.36 over, DD-PBE0's 0.04 under and HISS's 0.06 over (19, 12, 1 and 2% of G₀W₀'s gap). The correction for images puts its whole charge at the H, which by a model of two point charges lowers its level by about 0.02 eV.", "lab_check": "We found no measured thermodynamic level or formation energy of this defect in an amorphous film, so those and their trends with composition are unchecked. r²SCAN and HSE06 make H a shallow donor in crystalline ZnO, In₂O₃ and β-Ga₂O₃, as H or muonium is observed to be, while DD-PBE0 and HISS put its (+1/−1) level 0.3 eV under β-Ga₂O₃'s conduction edge. In dense amorphous InGaZnO₄ each method makes the lowest H⁺ stabler than the lowest H⁻ up to the conduction edge, in all eight cells, and in HSE06 no neutral atom was stable at any of 58 sites, as measured carriers and muons imply. A hydroxyl beside two trapped electrons, which was searched after that check, is stabler than the cell's lowest H⁺ at the edge in one of them in DD-PBE0 and HISS, and in none in r²SCAN or HSE06. With no bar set, H⁻'s filled level there (at the 50 or so sites where it stood out from the valence band) was on average 27% shallower in HSE06 than a measured state that grows with H but may be OH's, and 3 to 6% deeper in HISS and DD-PBE0. Five of hydrogen's harmonic wavenumbers in crystalline ZnO and In₂O₃ were 5.3% from measured ones in r²SCAN (root mean square, with the stretches' anharmonicity taken out), which just misses our bar of 5%. HSE06's gap of amorphous InGaZnO₄ is 21% under measured ones, and DD-PBE0's and HISS's are 8 to 9% over.", "cell": {"name": "cell 1", "atoms": "In24 Ga24 Zn24 O96", "side_Å": 13.92, "film's_density_g/cm³": 4.75, "defects_per_cm³": "4e+20"}, "table_in_r²SCAN": {"columns": "the O and its metals; and at its lowest minimum, H's distances to that O and to the next in Å, the furthest move of an atom of the film in Å, and the energy. Energies are in eV, over the table's lowest.", "rows": ["72 In2Ga 0.987 1.78 1.1 0.54", "73 Ga2Zn 0.980 1.94 1.0 0.96", "74 In2Zn 0.970 2.35 0.4 0.42", "75 InGa2 0.995 1.62 0.7 0.54", "76 Ga2Zn 0.978 2.03 0.3 0.99", "77 InGaZn 0.965 2.52 0.9 0.56", "78 InGa2 0.999 1.69 1.3 0.11", "79 In2GaZn 0.989 1.78 0.7 1.05", "80 InGaZn 0.977 2.09 1.1 0.81", "81 InGaZn 0.968 2.87 0.2 0.51", "82 In2Ga 0.977 2.35 0.2 0.74", "83 InZn3 0.982 1.83 0.5 0.63", "84 In3Ga 0.973 2.26 0.4 0.44", "85 InGaZn 0.992 1.79 1.4 0.68", "86 InZn2 0.986 1.82 1.1 0.12", "87 InGaZn 0.987 1.73 0.5 0.20", "88 Ga2Zn 0.970 2.56 0.8 0.65", "89 In2Ga 0.964 2.91 0.4 0.95", "90 InGa3 0.980 1.99 0.7 1.61", "91 GaZn2 0.975 2.13 0.4 0.53", "92 GaZn2 0.966 2.88 1.0 0.57", "93 InGaZn2 0.975 2.22 1.0 1.09", "94 In2Zn2 0.982 2.08 1.5 1.24", "95 GaZn2 0.967 2.75 0.6 0.41", "96 In2Zn 0.966 2.35 0.6 0.50", "97 Ga3 0.995 1.68 0.3 1.05", "99 GaZn2 0.972 2.71 0.3 0.88", "100 InGaZn2 0.983 1.77 0.5 0.51", "101 In2Ga 0.973 2.69 0.2 0.74", "102 In2GaZn 1.003 1.66 1.5 0.46", "103 Ga3 1.001 1.88 0.5 1.79", "104 In3Zn 0.992 1.73 0.5 0.57", "105 InZn2 0.967 2.39 0.7 0.45", "106 InGaZn2 0.972 2.08 1.2 0.57", "107 InGa2 0.978 1.97 0.2 0.94", "108 InGaZn 0.967 3.03 0.2 0.96", "109 In3 1.026 1.60 1.4 0.40", "110 InGa2 1.014 1.54 1.1 0.82", "111 In2Ga 0.971 2.18 0.3 0.41", "112 In3 0.965 3.13 0.1 0.37", "113 In2Zn 0.968 2.71 0.8 0.61", "114 In2GaZn 1.002 1.64 1.0 0.10", "115 Ga2Zn 0.990 1.74 1.3 0.05", "116 InGa2 0.970 2.55 0.4 1.16", "117 InGaZn 0.970 2.78 0.7 1.05", "118 InGa2 0.986 2.10 0.3 1.00", "119 InGaZn 0.966 2.58 1.0 0.55", "120 InGaZn 0.967 2.51 0.3 1.04", "121 InGaZn 0.967 2.86 0.7 0.38", "122 Ga2Zn 0.981 1.83 0.4 0.79", "123 InGaZn 0.973 2.64 0.6 1.01", "124 In2GaZn 0.996 1.80 0.4 1.11", "125 InZn2 0.969 2.46 0.3 0.79", "126 GaZn2 0.976 1.85 1.1 0.18", "127 InGaZn2 0.983 2.05 1.1 0.66", "128 Zn4 0.987 1.79 1.9 0.25", "129 InGaZn2 0.977 2.35 0.6 1.85", "130 InGaZn 0.969 2.48 0.7 0.47", "131 GaZn2 0.970 2.53 0.2 0.24", "132 InZn2 1.012 1.57 0.9 0.00", "133 In4 0.972 2.35 0.8 0.92", "134 InGaZn 1.027 1.57 1.2 0.28", "135 In2Ga 0.985 1.92 0.3 0.86", "136 InGa2 0.984 2.01 0.4 0.82", "137 In3 0.967 2.71 0.2 0.80", "138 In2GaZn 0.981 1.94 0.8 0.48", "139 GaZn2 0.971 2.26 0.7 0.77", "140 In2Zn 1.005 1.68 1.1 0.13", "141 GaZn3 0.974 2.33 1.1 0.70", "142 Ga2Zn 0.968 2.25 1.1 0.53", "143 In3 0.967 2.90 1.0 0.16", "144 In2Ga 0.969 2.54 0.3 0.77", "145 InZn2 0.978 1.92 0.3 0.19", "146 GaZn3 0.975 2.17 0.8 0.22", "147 InGaZn2 0.967 2.66 1.1 0.61", "148 InGa2 0.973 2.24 1.0 0.78", "149 In2Ga 0.969 2.88 0.8 0.84", "150 InGa2Zn 1.002 1.67 0.8 1.47", "151 In2Ga 0.985 1.88 0.6 0.96", "152 InGa2Zn 0.977 2.29 1.0 0.84", "153 In3Zn 0.979 1.99 0.6 0.38", "154 InGaZn 0.967 3.00 0.2 0.48", "155 In2Zn 0.967 2.71 0.6 0.10", "156 In2GaZn 0.971 2.51 1.1 0.64", "157 InGa2 1.023 1.50 1.0 1.08", "158 In3 0.969 2.95 0.3 0.68", "159 Ga2Zn 0.993 1.69 1.6 0.42", "160 InGa2 0.977 2.11 0.8 1.43", "161 InGaZn 0.985 1.91 0.8 0.74", "162 In2Zn 0.968 2.43 0.2 0.45", "163 InGaZn 0.969 2.61 0.2 1.10", "164 InGaZn 0.968 2.69 0.3 0.53", "165 InGaZn 0.970 2.68 0.2 0.49", "166 InGa2 1.014 1.63 0.8 1.09", "167 In2Zn 0.982 1.91 1.1 0.01"], "mean_eV": 0.67, "standard_deviation_eV": 0.38, "mean_by_metals_eV": {"InZn2": "0.31 at 5 sites", "In2Zn": "0.32 at 7 sites", "In3": "0.48 at 5 sites", "GaZn2": "0.51 at 7 sites", "Ga2Zn": "0.63 at 7 sites", "In2GaZn": "0.64 at 6 sites", "InGaZn": "0.66 at 18 sites", "In2Ga": "0.76 at 9 sites", "InGaZn2": "0.88 at 6 sites", "InGa2": "0.89 at 11 sites"}}, "O_on_which_no_minimum_was_kept": {"In4": 1}, "cell's_gap_eV": {"r²SCAN": 1.61, "HSE06": 2.76, "DD-PBE0": 4.31, "HISS": 3.64, "HSE06, relaxed": 2.82}, "lowest_at_charge_+1": [{"site": "O 132 (InZn2)", "its_metals_in_the_perfect_film_(and_how_many_O_each_has)": "Zn at 1.86 Å (3 O), Zn at 1.90 Å (4 O), In at 2.12 Å (5 O)", "hydrogen_is": "a hydroxyl", "hydrogen": [{"nearest_O_Å": 1.012, "next_O_Å": 1.57, "between_those_O_Å": 2.58, "nearest_O's_metals": "Zn at 1.95 Å (4 O), Zn at 2.14 Å (4 O), In at 2.25 Å (5 O)", "Bader_charge_e": 0.61}], "H's_wavenumbers_cm⁻¹": [2772, 1241, 1156], "film's_change": {"furthest_move": "In by 0.86 Å", "move_over_0.5_Å": "1 In and 1 O", "bonds_broken": "1 In–O", "bonds_made": "1 In–O and 1 Zn–O"}, "atoms_within_3.5_Å_xyz": "H 0.00 0.00 0.00; O -0.50 0.49 0.73; O 0.82 -0.78 -1.09; Zn -0.32 2.32 0.08; Ga 2.40 -0.32 -0.27; Zn 0.32 -0.50 2.44; Zn 0.17 0.47 -2.48; In -2.35 -0.80 0.75; O 2.07 -0.91 1.46; O 0.79 2.07 -1.53; O -1.54 -2.25 -0.53; In 0.43 -2.86 -0.53; O -1.54 -1.12 2.66; O 3.16 1.36 -0.12", "formation_energy_eV": {"r²SCAN": -0.84, "HSE06": -0.69, "DD-PBE0": -0.15, "HISS": -0.47, "HSE06, relaxed": -0.65}}, {"site": "O 167 (In2Zn)", "its_metals_in_the_perfect_film_(and_how_many_O_each_has)": "Zn at 2.00 Å (4 O), In at 2.03 Å (5 O), In at 2.06 Å (5 O)", "hydrogen_is": "a hydroxyl", "hydrogen": [{"nearest_O_Å": 0.982, "next_O_Å": 1.92, "between_those_O_Å": 2.89, "nearest_O's_metals": "In at 2.09 Å (5 O), In at 2.10 Å (5 O)", "Bader_charge_e": 0.63}], "H's_wavenumbers_cm⁻¹": [3404, 1013, 765], "film's_change": {"furthest_move": "Zn by 1.09 Å", "move_over_0.5_Å": "3 Zn, 1 In and 4 O", "bonds_broken": "1 In–O and 4 Zn–O", "bonds_made": "1 In–O and 4 Zn–O"}, "atoms_within_3.5_Å_xyz": "H 0.00 0.00 0.00; O -0.32 0.02 -0.93; O 0.52 0.21 1.83; In -1.26 1.79 -1.54; In 1.10 -0.15 -2.47; Zn -0.60 1.87 1.86; O -1.86 2.25 0.38; Zn 2.60 -1.44 0.48; O 2.44 -1.36 -1.40; O 1.24 -2.65 1.30; In 0.08 -1.87 2.74", "formation_energy_eV": {"r²SCAN": -0.83, "HSE06": -0.62, "DD-PBE0": -0.03, "HISS": -0.35, "HSE06, relaxed": -0.58}}, {"site": "O 115 (Ga2Zn)", "its_metals_in_the_perfect_film_(and_how_many_O_each_has)": "Ga at 1.83 Å (4 O), Ga at 1.88 Å (4 O), Zn at 1.99 Å (4 O)", "hydrogen_is": "a hydroxyl", "hydrogen": [{"nearest_O_Å": 0.967, "next_O_Å": 2.95, "between_those_O_Å": 3.01, "nearest_O's_metals": "Ga at 1.87 Å (4 O), Zn at 2.07 Å (4 O)", "Bader_charge_e": 0.59}], "H's_wavenumbers_cm⁻¹": [3750, 948, 507], "film's_change": {"furthest_move": "Ga by 1.09 Å", "move_over_0.5_Å": "1 Ga, 1 In, 3 O and 2 Zn", "bonds_broken": "1 In–O, 1 Ga–O and 1 Zn–O", "bonds_made": "1 In–O, 2 Ga–O and 2 Zn–O"}, "atoms_within_3.5_Å_xyz": "H 0.00 0.00 0.00; O -0.66 -0.34 0.62; Ga 0.23 -1.30 1.96; Zn -2.26 -1.12 -0.42; O 1.81 -1.91 1.34; O 0.80 2.20 -1.91; O -1.95 -1.38 -2.30; O -0.21 -3.39 0.26; Zn 0.64 3.35 -0.26; O 0.58 -0.02 3.39; O 1.19 2.88 1.49", "formation_energy_eV": {"r²SCAN": -0.76, "HSE06": -0.62, "DD-PBE0": -0.01, "HISS": -0.24, "HSE06, relaxed": -0.58}}], "lowest_H⁻_at_charge_−1,_from_176_starts": [{"hydrogen_is": "H on metal", "hydrogen": [{"nearest_O_Å": 2.784, "its_metals": "In at 1.72 Å (4 O)", "Bader_charge_e": -0.33}], "H's_wavenumbers_cm⁻¹": [1806, 467, 407], "film's_change": {"furthest_move": "In by 0.69 Å", "move_over_0.5_Å": "1 In, 1 Zn, 1 Ga and 1 O", "bonds_broken": "1 In–O", "bonds_made": "2 Ga–O and 1 Zn–O"}, "atoms_within_3.5_Å_xyz": "H 0.00 0.00 0.00; In 1.16 1.12 0.59; O -1.24 1.10 -2.24; Zn -2.71 1.16 -1.07; O 0.50 3.10 -0.26; O 2.88 0.33 1.49; Zn -0.13 2.60 -2.01; O 2.83 1.33 -1.17; O 1.06 2.06 2.46", "formation_energy_eV": {"r²SCAN": 0.31, "HSE06": 0.19, "DD-PBE0": -0.4, "HISS": -0.05, "HSE06, relaxed": 0.14}}, {"hydrogen_is": "H on metal", "hydrogen": [{"nearest_O_Å": 3.125, "its_metals": "In at 1.73 Å (4 O)", "Bader_charge_e": -0.35}], "H's_wavenumbers_cm⁻¹": [1774, 457, 426], "film's_change": {"furthest_move": "In by 1.03 Å", "move_over_0.5_Å": "2 In and 2 O", "bonds_broken": "2 In–O", "bonds_made": "1 In–O and 1 Zn–O"}, "atoms_within_3.5_Å_xyz": "H 0.00 0.00 0.00; In -0.62 -0.59 1.50; O 1.06 -0.65 2.87; O -2.65 -1.07 1.48; O -0.62 -2.89 1.47; O -1.05 1.04 2.97", "formation_energy_eV": {"r²SCAN": 0.45, "HSE06": 0.29, "DD-PBE0": -0.31, "HISS": 0.03, "HSE06, relaxed": 0.25}}], "level_(+1/−1)_with_H⁻_alone_at_−1,_from_the_conduction_edge_eV": {"r²SCAN": 0.57, "HSE06": 0.44, "DD-PBE0": -0.13, "HISS": 0.21, "HSE06, relaxed": 0.39}, "methods_agree_on_its_sign": false, "lowest_hydroxyls_beside_two_trapped_electrons_at_charge_−1,_from_354_starts": [{"hydrogen_is": "a hydroxyl", "hydrogen": [{"nearest_O_Å": 0.968, "next_O_Å": 2.54, "between_those_O_Å": 2.9, "nearest_O's_metals": "In at 2.11 Å (5 O), Zn at 2.17 Å (4 O), In at 2.62 Å (3 O)", "Bader_charge_e": 0.57}], "trapped_electrons": {"of_the_highest_filled_level": "In with 3 O has 52% (and gains 1.09 e)"}, "H's_wavenumbers_cm⁻¹": [3729, 908, 545], "film's_change": {"furthest_move": "In by 1.62 Å", "move_over_0.5_Å": "1 In, 1 Zn, 1 Ga and 1 O", "bonds_broken": "2 In–O", "bonds_made": "2 Ga–O and 1 Zn–O"}, "atoms_within_3.5_Å_xyz": "H 0.00 0.00 0.00; O -0.04 0.85 -0.47; Zn -0.14 2.10 1.30; O 0.79 0.71 2.30; In 1.30 0.62 -2.09; O 2.52 -0.79 -1.06; O 1.44 -2.07 1.64; Zn 2.78 -0.82 0.82; In -2.50 1.59 -1.01; O -1.79 2.77 0.64; In 0.32 -1.23 3.13", "formation_energy_eV": {"r²SCAN": -0.13, "HSE06": -0.36, "DD-PBE0": -0.84, "HISS": -0.41, "HSE06, relaxed": -0.41}, "notes": ["The film doesn't go back once this form is undone, but in r²SCAN stays 0.30 eV over where it began, which could hide a gain of its own."]}, {"hydrogen_is": "a hydroxyl", "hydrogen": [{"nearest_O_Å": 0.965, "next_O_Å": 2.48, "between_those_O_Å": 2.79, "nearest_O's_metals": "Ga at 1.88 Å (4 O), Zn at 2.08 Å (5 O)", "Bader_charge_e": 0.56}], "trapped_electrons": {"of_the_highest_filled_level": "In with 3 O has 53% (and gains 1.08 e)"}, "H's_wavenumbers_cm⁻¹": [3758, 944, 540], "film's_change": {"furthest_move": "In by 1.47 Å", "move_over_0.5_Å": "2 In and 3 O", "bonds_broken": "3 In–O and 1 Zn–O", "bonds_made": "1 In–O and 2 Zn–O"}, "atoms_within_3.5_Å_xyz": "H 0.00 0.00 0.00; O 0.08 0.15 -0.95; Ga 1.20 -1.25 -1.51; O 1.24 -2.14 0.14; Zn -1.86 0.58 -1.55; O -2.66 -0.38 0.04; O 2.59 0.41 1.14; Zn -2.31 1.15 1.23; O -0.77 2.14 2.00; O -1.65 2.43 -0.78; In 1.43 1.94 2.11; Ga 2.72 -1.40 0.99; O 2.81 -0.35 -1.75; O -0.24 -1.67 2.92; In -0.16 -3.09 1.40", "formation_energy_eV": {"r²SCAN": 0.07, "HSE06": -0.08, "DD-PBE0": -0.56, "HISS": -0.09, "HSE06, relaxed": -0.13}, "notes": ["Here, in r²SCAN, the highest filled level lies over the conduction edge or within 0.3 eV of it, so in a larger cell the band may take its electrons.", "The film doesn't go back once this form is undone, but in r²SCAN stays 0.11 eV over where it began, which could hide a gain of its own."]}, {"hydrogen_is": "a hydroxyl", "hydrogen": [{"nearest_O_Å": 0.962, "next_O_Å": 2.75, "between_those_O_Å": 3.04, "nearest_O's_metals": "Zn at 1.96 Å (3 O), In at 2.18 Å (6 O)", "Bader_charge_e": 0.56}], "trapped_electrons": {"of_the_highest_filled_level": "In with 3 O has 29% (and gains 0.83 e), Zn with 3 O has 16% (and gains 0.25 e)", "closest_of_those_metals": "In–Zn at 2.66 Å, against 3.49 in the perfect film"}, "H's_wavenumbers_cm⁻¹": [3817, 794, 506], "film's_change": {"furthest_move": "O by 3.64 Å", "move_over_0.5_Å": "3 O, 1 In and 1 Zn", "bonds_broken": "3 In–O and 2 Zn–O", "bonds_made": "2 In–O and 1 Zn–O"}, "atoms_within_3.5_Å_xyz": "H 0.00 0.00 0.00; O -0.84 0.38 -0.26; Zn -2.21 0.34 1.15; In -1.79 -0.93 -1.71; O -0.28 -2.43 -1.25; O -1.53 -0.76 2.66; O -0.13 -0.59 -3.14; O -3.39 -0.52 -0.27", "formation_energy_eV": {"r²SCAN": 0.07, "HSE06": -0.17, "DD-PBE0": -0.63, "HISS": -0.19, "HSE06, relaxed": -0.2}, "notes": ["The film doesn't go back once this form is undone, but in r²SCAN stays 1.73 eV over where it began, which could hide a gain of its own."]}], "that_level_with_the_lower_of_H⁻_and_a_hydroxyl_beside_two_trapped_electrons_eV": {"r²SCAN": 0.35, "HSE06": 0.16, "DD-PBE0": -0.35, "HISS": 0.03, "HSE06, relaxed": 0.12}, "methods_agree_on_that_one's_sign": false, "notes": ["The defect was undone at 56 minima of charge +1, and the film gained under 0.05 eV at each."], "run_times": ["rough r²SCAN relaxations of a search, in our DFT code, 36 runs (169 atoms): 341 to 601 s each on 8 vCPUs (AMD EPYC).", "rough r²SCAN relaxations of a search, in our DFT code, 41 runs (168 to 169 atoms): 8 to 64 s each on one H200.", "r²SCAN single points at the search's sites, with the search for lower states, in our DFT code, 4 runs (169 atoms): 96 to 157 s each on one H200.", "r²SCAN single points at the search's sites, with the search for lower states, in our DFT code (169 atoms): 13 s on one H100.", "r²SCAN relaxation and single point, in our DFT code, 11 runs (168 to 169 atoms): 13 to 19 s each on one H200.", "single points in HSE06, DD-PBE0, HISS, with the search for lower states, in our DFT code, 19 runs (168 to 169 atoms): 42 to 76 s each on one H200.", "HSE06 relaxation and single point, in our DFT code, 11 runs (168 to 169 atoms): 23 to 31 s each on one H200.", "single points in r²SCAN, HSE06, DD-PBE0, HISS, with the search for lower states, in our DFT code (168 atoms): 162 s on one H200.", "single points in HSE06, with the search for lower states, in our DFT code (168 atoms): 43 s on one H200.", "the whole cell's rough r²SCAN force constants, by finite differences, in our DFT code, 16 runs (169 atoms): 145 to 359 s each on one H200.", "r²SCAN saddle search and single point, in our DFT code, 8 runs (169 atoms): 14 to 34 s each on one H200.", "HSE06 saddle search and single point, in our DFT code, 8 runs (169 atoms): 33 to 39 s each on one H200.", "the molecule H₂ in each method, in our DFT code (2 atoms): 55 s on one H200.", "r²SCAN saddle search and single point, in our DFT code, 8 runs (169 atoms): 276 to 478 s each on 8 vCPUs (AMD EPYC, Intel Xeon).", "single points in HSE06, DD-PBE0, HISS, with the search for lower states, in our DFT code, 11 runs (169 atoms): 45 to 61 s each on one H100.", "HSE06 saddle search and single point, in our DFT code, 8 runs (169 atoms): 34 to 43 s each on one H100.", "the whole cell's rough r²SCAN force constants, by finite differences, in our DFT code, 8 runs (169 atoms): 151 to 211 s each on one H100.", "r²SCAN force constants by finite differences, in our DFT code, 10 runs (169 atoms): 12 to 37 s each on one H200.", "rough r²SCAN relaxations of a search, in our DFT code, 94 runs (168 to 169 atoms): 197 to 3,933 s each on 4 vCPUs (AMD EPYC, Intel Xeon).", "r²SCAN relaxation and single point, in our DFT code, 6 runs (168 to 169 atoms): 193 to 439 s each on 8 vCPUs (AMD EPYC, Intel Xeon).", "HSE06 relaxation and single point, in our DFT code, 3 runs (169 atoms): 33 to 36 s each on one H100.", "r²SCAN force constants by finite differences, in our DFT code, 3 runs (169 atoms): 403 to 950 s each on 8 vCPUs (AMD EPYC, Intel Xeon)."]}